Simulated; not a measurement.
{"series": "A molecule breaks one of a surface atom's bonds (the etchant: X₂; the proton's relay: none; the surface: Si₀.₅Ge₀.₅(100)-(2×1), with one X on each dimer atom; the site: atom 50, (*Si)₂GeX₂; the bond: to *Si (a back bond); the atom's end groups: X₂; the atom's bonds to the solid: 2; the earlier steps: 1 × X₂)", "what_changes": "the halogen X", "about": "These values are gathered from the members' own records, and the series may have further members that aren't given here. A pair of members is compared in the methods that have both. The methods disagree on it if two put it in opposite orders, each by more than any stated margin, and it's otherwise too close to tell if one is within that margin. Signs are counted likewise. A percentage is null where the mean size is within the margin. Agreement between methods doesn't show that they're right.", "quantities": [{"quantity": "the reaction energy, in eV", "methods_and_checks": [{"for": ["F"], "about": "Plane-wave PAW DFT on slabs in the DFT code, with no zero-point terms. A learned potential proposed the structures, r²SCAN+rVV10 converged them, and any other method is a single point on those. Where 17 saddles from the same search were set against experiments, mostly for small molecules on silicon and metals, r²SCAN+rVV10's energy from the gas was off by 0.38 eV on average (70% of their mean size), and too low in 16. Against seven measured activation energies of eliminations from silanes, halodisilanes and germanes in the gas, r²SCAN+rVV10 with zero-point terms was off by 0.18 eV on average (8%), and missed our mark on the changes between like reactions (0.28 eV off, or about 100% of their mean size). On those molecules ωB97M-V (7%) and CCSD(T) (5%) met our marks. The highest step of one atom's removal didn't predict the measured activation energies of eight whole etches of Si and SiO₂, and missed our mark. Three of those, all by halogens or their atoms, had a stage for which no path to a stable product was found, and the other five were off by 0.8 eV on average (about 80%). RPBE has no dispersion term, so can put a state that dispersion binds, as it does a large adsorbed molecule, far too high. The methods' agreement is therefore also counted without it."}, {"for": ["Cl"], "about": "Plane-wave PAW DFT on slabs in the DFT code, with no zero-point terms. A learned potential proposed the structures, r²SCAN+rVV10 converged them, and any other method is a single point on those. Where 17 saddles from the same search were set against experiments, mostly for small molecules on silicon and metals, r²SCAN+rVV10's energy from the gas was off by 0.38 eV on average (70% of their mean size), and too low in 16. Against seven measured activation energies of eliminations from silanes, halodisilanes and germanes in the gas, r²SCAN+rVV10 with zero-point terms was off by 0.18 eV on average (8%), and missed our mark on the changes between like reactions (0.28 eV off, or about 100% of their mean size). On those molecules ωB97M-V (7%) and CCSD(T) (5%) met our marks. The highest step of one atom's removal didn't predict the measured activation energies of eight whole etches of Si and SiO₂, and missed our mark. Three of those, all by halogens or their atoms, had a stage for which no path to a stable product was found, and the other five were off by 0.8 eV on average (about 80%). RPBE has no dispersion term, so can put a state that dispersion binds, as it does a large adsorbed molecule, far too high. The methods' agreement is therefore also counted without it. A value “on a cluster” is a hybrid's on the slab, corrected to the named method on a cluster that is cut from it, and so isn't independent of that hybrid's."}], "members": [{"member": "F", "note": "Its own record lists a doubt. A search for the etchant's first reaction there has a record of its own. It's to the lowest product found. The first search's product gives -6.64 eV in r²SCAN+rVV10.", "r²SCAN+rVV10": -6.91, "HSE06-D3(BJ)": -6.6, "rev-vdW-DF2": -6.48, "RPBE": -5.86, "ωB97M-V": -6.98}, {"member": "Cl", "note": "Its own record lists a doubt. Its layer is crowded, and the value includes that strain or its relief.", "r²SCAN+rVV10": -2.51, "CCSD(T) on a cluster": -2.38, "HSE06-D3(BJ)": -2.38, "rev-vdW-DF2": -2.23, "RPBE": -1.31, "ωB97M-V on a cluster": -2.51}], "agreement": {"margin": 0.03, "all methods but RPBE and CCSD(T) on a cluster and ωB97M-V on a cluster": {"on_each_member's_sign": {"agree": 2, "disagree": 0}, "on_each_pair's_order": {"agree": 1, "disagree": 0}}, "all methods": {"on_each_member's_sign": {"agree": 2, "disagree": 0}, "on_each_pair's_order": {"agree": 1, "disagree": 0}}, "HSE06-D3(BJ) against r²SCAN+rVV10": {"on_each_member's_sign": {"agree": 2, "disagree": 0}, "on_each_pair's_order": {"agree": 1, "disagree": 0}, "mean_difference": 0.22, "mean_absolute_difference_as_percent_of_the_mean_size": 4.7, "mean_absolute_difference_in_changes_between_members_as_percent_of_their_mean_size": 4.1}, "rev-vdW-DF2 against r²SCAN+rVV10": {"on_each_member's_sign": {"agree": 2, "disagree": 0}, "on_each_pair's_order": {"agree": 1, "disagree": 0}, "mean_difference": 0.355, "mean_absolute_difference_as_percent_of_the_mean_size": 7.5, "mean_absolute_difference_in_changes_between_members_as_percent_of_their_mean_size": 3.4}, "RPBE against r²SCAN+rVV10": {"on_each_member's_sign": {"agree": 2, "disagree": 0}, "on_each_pair's_order": {"agree": 1, "disagree": 0}, "mean_difference": 1.12, "mean_absolute_difference_as_percent_of_the_mean_size": 23.9, "mean_absolute_difference_in_changes_between_members_as_percent_of_their_mean_size": 3.4}}}]}